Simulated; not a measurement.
{"formula": "CoV2O6", "space_group": "C2/m", "property": "lattice thermal conductivity", "of": {"temperature_K": 600}, "method": {"name": "the phonons' Boltzmann equation with three-phonon, four-phonon and isotope scattering but none by spins, and wave-like tunnelling between branches, on forces from r²SCAN+U", "program": "The DFT code, phono3py 4.13 and FourPhonon 1.3, with our own scripts for the force constants", "known_error": "In our test of r²SCAN near 300 K on 7 crystals with such strongly damped phonons, it was typically a factor of 1.4 from the measured value, and mostly too low. None of those was a metal or a magnet, or held hydrogen."}, "notes": ["The crystal is taken as perfectly ordered, and any mixing of its elements on one kind of site, as in a solid solution, would usually lower the conductivity, and greatly if their masses differ widely.", "The conductivity is a mean over directions, for the perfect lattice as it is at 0 K, whether or not that survives to this temperature.", "The force constants were fitted to the forces in 78 randomly displaced supercells, with Born charges found by perturbation theory with PBEsol+U, on the crystal as relaxed in that, with a U of 3.32 eV on Co and 2.4 eV on V.", "The forces are those of the antiferromagnetic state that was calculated, at 0 K. Heat that the spins carry is left out, and so is their scattering of phonons. That scattering would lower the lattice's part, above all where the spins are disordered. In our test at 300 K, MnF₂, MnO and MnTe, and NiO and Fe₂O₃ with a U, came out at 0.7 to 1.4 times their measured conductivities, but Cr₂O₃ at 3.4 times.", "The strongest bonds set the cubic forces' share, which says little of a loosely held atom.", "The carriers' medians are weighted by the heat that each mode carries, and that of the free path needn't be the product of the other two. These medians follow whichever modes still carry the heat, so more scattering can raise them.", "The carriers' speed along a direction is only its part that way, and the figures that name no direction are of the mean.", "Branches are counted from the lowest at each wavevector.", "The phonons' mesh has 1,050 wavevectors, and a listed mode's share of the heat is that of all its equivalent wavevectors together. The modes nearest Γ also stand for the longer waves that the mesh misses, so their shares, and those of the lowest frequencies, depend on the mesh. The four-phonon rates are sampled at random, so the lifetime and share of a mode that is scattered mostly that way can be far off.", "Tunnelling between branches is in the conductivity, and is left out of the shares of the heat and of the medians.", "The grains' walls are taken to scatter every phonon. The values by axis within one grain have the bulk crystal's tunnelling.", "An element's sites are numbered in the order in which the structure lists them.", "The heat capacity and the diffusivity too are the vibrations' alone.", "Wavevectors q are in the reciprocal axes of the conventional cell.", "The remaining notes are on the crystal's structure and ground state.", "In our tests on oxides, the gap in r²SCAN with a U missed measured ones by 0.5 eV on average, and was about as often too wide as too narrow.", "r²SCAN+U can choose the wrong magnetic order, or give one to a crystal that really has none."], "caution": "Some of these results are doubtful; see the notes after them.", "values": {"conductivity_W_per_m_K": 2.8, "conductivity_by_axis_W_per_m_K": {"a": 2.4, "b": 4.1, "c": 2.4}, "principal_conductivities_W_per_m_K": [1.8, 2.6, 4.1], "isotopically_pure_conductivity_W_per_m_K": 2.8, "conductivity_in_100_nm_grains_W_per_m_K": 2.6, "conductivity_by_axis_within_one_100_nm_grain_W_per_m_K": {"a": 2.1, "b": 3.8, "c": 2.1}, "frequency_below_which_heat_is_carried_in_100_nm_grains_cm-1": {"50%": 136, "90%": 726}, "percent_of_heat_by_the_lowest_three_branches_in_100_nm_grains": 49, "lattice_thermal_diffusivity_mm2_per_s": 0.84, "isochoric_heat_capacity_MJ_per_m3_K": 3.36, "heat_carriers": {"median_free_path_nm": 2.0, "median_speed_km_per_s": 3.3, "median_lifetime_ps": 0.66, "percent_of_heat_capacity_that_carries_half_the_heat": 3.8}, "heat_carriers_along_the_best_direction": {"median_speed_km_per_s": 3.2, "median_lifetime_ps": 0.37, "percent_of_heat_capacity_that_carries_half_the_heat": 3.2}, "heat_carriers_along_the_worst_direction": {"median_speed_km_per_s": 1.9, "median_lifetime_ps": 0.57, "percent_of_heat_capacity_that_carries_half_the_heat": 2.4}, "frequency_below_which_heat_is_carried_cm-1": {"50%": 117, "90%": 709}, "percent_of_heat_by_frequency_cm-1": {"0 to 100": 44, "100 to 200": 17, "200 to 300": 5, "300 to 400": 6, "400 to 500": 7, "500 to 600": 3, "600 to 700": 6, "700 to 800": 4, "800 to 900": 5, "over 900": 2}, "percent_of_heat_by_branch": {"1": 14, "2": 21, "3": 18, "4": 3, "5": 2, "6": 1, "7 to 27": 40}, "modes_that_carry_the_most_heat": [{"branch": 2, "at": "q = (0, 1/15, 0)", "equivalent_wavevectors": 2, "frequency_cm-1": 24, "speed_km_per_s": 3.9, "lifetime_ps": 37, "percent_of_heat": 3.3}, {"branch": 2, "at": "q = (1/5, 0, −1/7)", "equivalent_wavevectors": 2, "frequency_cm-1": 32, "speed_km_per_s": 3.7, "lifetime_ps": 22, "percent_of_heat": 2.2}, {"branch": 3, "at": "q = (0, 0, 1/7)", "equivalent_wavevectors": 2, "frequency_cm-1": 41, "speed_km_per_s": 6.2, "lifetime_ps": 6.7, "percent_of_heat": 1.9}, {"branch": 3, "at": "q = (1/5, 1/15, −1/7)", "equivalent_wavevectors": 4, "frequency_cm-1": 73, "speed_km_per_s": 6.3, "lifetime_ps": 2.9, "percent_of_heat": 1.3}, {"branch": 3, "at": "q = (1/5, 0, 0)", "equivalent_wavevectors": 2, "frequency_cm-1": 35, "speed_km_per_s": 4.8, "lifetime_ps": 7.3, "percent_of_heat": 1.2}, {"branch": 3, "at": "q = (0, 1/15, 0)", "equivalent_wavevectors": 2, "frequency_cm-1": 46, "speed_km_per_s": 6.7, "lifetime_ps": 4.3, "percent_of_heat": 1.2}, {"branch": 3, "at": "q = (1/5, 0, −1/7)", "equivalent_wavevectors": 2, "frequency_cm-1": 57, "speed_km_per_s": 6.4, "lifetime_ps": 3.8, "percent_of_heat": 1.1}, {"branch": 2, "at": "q = (1/5, 1/15, 0)", "equivalent_wavevectors": 4, "frequency_cm-1": 32, "speed_km_per_s": 3.1, "lifetime_ps": 9.0, "percent_of_heat": 1.0}], "heat_capacity_weighted_anharmonic_linewidth_percent_of_frequency": 7.4, "cubic_forces_at_classical_thermal_displacements_percent_of_harmonic": 21, "four_phonon_percent_of_heat_carrying_phonons_scattering": 16, "tunnelling_percent_of_conductivity": 25}, "structure": {"cell": {"a": 9.272, "b": 3.464, "c": 6.698, "beta": 110.87}, "sites": [["Co", "2a", 0, 0, 0], ["V", "4i", 0.1972, 0, 0.6608], ["O", "4i", 0.0408, 0, 0.7284], ["O", "4i", 0.3065, 0, 0.4342], ["O", "4i", 0.35, 0, 0.888]], "relaxed_in": "r²SCAN+U (U = 2.3 eV on Co and 1 eV on V)", "starting_structure": "a calculated one from the Materials Project"}, "ground_state": {"method": "r²SCAN+U", "program": "dft", "energy_above_hull_meV_per_atom": 0, "magnetic_order": "antiferromagnetic"}, "notes_on_the_results": {"notes": ["The direction of the lowest principal value lies 34° from the normal to a and b.", "The conductivity would be 16% higher without four-phonon scattering, and 2% lower in the relaxation-time approximation.", "Our own correction for the longest sound waves, which phono3py's mesh samples poorly, gives 6% of the conductivity.", "Tunnelling isn't calculated again for the mean values without four-phonon scattering, with one isotope of each element and in grains, but is held at 0.71 W/(m K).", "By the fitted force constants, the lowest optical mode at Γ is 144 cm⁻¹, moving the atoms mostly along b, with 72% of its kinetic energy on Co and 22% on V; and the lowest mode of the waves that double the cell, at q = (0, 0, 1/2), is 34 cm⁻¹, with 38% of its kinetic energy on V, 33% on O (15% on O1 and 14% on O3) and 28% on Co. Under 40 cm⁻¹ the fit can be off by tens of cm⁻¹, and can hide a weak instability.", "At 600 K its phonons are strongly damped. Heat then also shifts their frequencies, which is left out, and can change the value by a third or more.", "A separate calculation of its harmonic spectrum, by frozen waves, found no imaginary mode at its own wavevectors."]}, "run_times": {"this_property": ["Drawing of randomly displaced supercells: 2 s on 4 vCPUs (Intel Xeon).", "r²SCAN+U single point, 82 runs (spin-polarised): from 21 s (54 atoms, 4 k-points) to 5.2 min (72 atoms, 8 k-points) on 16 vCPUs (AMD EPYC), summing to 93 min.", "PBEsol+U single point, 5 runs (18 atoms, spin-polarised): from 8 s (36 k-points, light settings) to 33 s (225 k-points) on 4 vCPUs, summing to 93 s.", "PBEsol+U search for the lowest filling of the orbitals, 2 runs (18 atoms, 15 k-points, spin-polarised, light settings): 7 to 32 s each on 4 vCPUs (Intel Xeon).", "PBEsol+U relaxation (18 atoms, 54 k-points, spin-polarised, 11 steps): 27 s on 4 vCPUs (AMD EPYC 9R45).", "PBEsol+U single point with band energies, 2 runs (18 atoms, 225 k-points, spin-polarised): 9 s (bands at 54 k-points) and 12 s (bands at 104 k-points) on 16 vCPUs (AMD EPYC).", "PBEsol+U DFPT permittivity and Born charges with their ground state (18 atoms, 96 k-points, 192-point k-mesh for the field's response in a reduced basis, spin-polarised): 4.3 min on 16 vCPUs (AMD EPYC).", "phono3py and FourPhonon, phonon Boltzmann transport with three-phonon scattering and randomly sampled four-phonon processes, after a fit of force constants to given forces (9 atoms, 1,050 three-phonon q-points): 6.6 min on 16 vCPUs (AMD EPYC).", "Together these used 28 vCPU-hours."]}}